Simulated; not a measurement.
{"formula": "Sc5As2Se", "space_group": "Pnma", "property": "surface energy and work function", "of": {"face": "(1 0 0)", "termination": "half a plane of Sc, with Se at 0.16 Å, 2 Sc at 0.73 Å, 2 As at 1.83 Å, Sc at 2.19 Å, Sc at 2.34 Å, Sc at 2.97 Å, Sc at 3.12 Å, 2 As at 3.48 Å, 2 Sc at 4.58 Å, Se at 5.14 Å, 2 Sc at 5.34 Å and Se at 5.53 Å beneath it as cut"}, "method": {"name": "r²SCAN on a slab", "program": "dft", "known_error": "In our r²SCAN tests, work functions were 0.2 eV too low on average and up to 0.7 (37 faces of 16 crystals), and five elements' mean surface energies within 21% of measurement; compounds' are untested."}, "notes": ["The surface stress is rough: in our test on one face of a metal, it went from 0.8 to 1.9 N/m with the mesh and the thickness.", "The cut leaves half of one plane on each side, and a face that ends in a whole plane can have very different values.", "The slab is bare and stoichiometric. A learned potential (PET-OMat) chose its cut and starting positions, from which r²SCAN relaxed it. A reconstruction may have been missed, and no other thickness was tried."], "values": {"surface_energy_J_per_m2": 1.18, "work_function_eV": 3.26, "tensile_surface_stress_averaged_over_directions_N_per_m": 1.4, "outer_atoms_move_out_from_slab_middle_A": {"Sc": -0.18}}, "structure": {"cell": {"a": 10.726, "b": 8.114, "c": 7.215}, "sites": [["Sc", "4c", 0.0025, 0.25, 0.0267], ["Sc", "4c", 0.2204, 0.25, 0.3414], ["Sc", "4c", 0.2936, 0.25, 0.85], ["Sc", "8d", 0.0704, 0.0542, 0.6914], ["As", "8d", 0.1729, 0.5078, 0.0664], ["Se", "4c", 0.4822, 0.25, 0.0852]], "relaxed_in": "r²SCAN", "starting_structure": "a calculated one from the Alexandria database", "slab": {"atoms": 64, "thickness_A": 10.7, "surface_cell": {"a": 8.11, "b": 14.43, "gamma": 90.0}}}, "ground_state": {"method": "r²SCAN", "program": "dft", "energy_above_hull_meV_per_atom": 32, "magnetic_order": "none"}, "notes_on_the_results": {"notes": ["The cut breaks 23.9 Sc–Sc (3.17 to 3.52 Å), 13.7 Sc–As (2.80 to 3.16 Å) and 13.7 Sc–Se (2.61 to 2.81 Å) bonds per nm², for the two new faces together.", "Another cut of this face gives 1.16 J/m², as the mean of its two sides.", "Another cut of this face gives 1.23 J/m², as the mean of its two sides."]}, "run_times": {"this_property": ["The learned potential PET-OMat, first guess at the structure, which DFT may not use (32 atoms): 9 s on 4 vCPUs (Intel Xeon).", "The learned potential PET-OMat, screening and relaxations of candidate slabs, 3 runs (at most 112 atoms): from 48 s (1 face) to 3.3 min (12 faces) on 16 vCPUs (AMD EPYC), summing to 5.8 min.", "r²SCAN relaxation in a fixed cell, 5 runs (cell with vacuum): from 81 s to 6.8 min (both of those: 64 atoms, 15 k-points, 6 steps) on 16 vCPUs (Intel Xeon), summing to 15 min.", "r²SCAN single point, 8 runs: from 63 s (32 atoms, 392 k-points) to 5.0 min (64 atoms, 28 k-points, cell with vacuum) on 16 vCPUs (Intel Xeon), summing to 15 min.", "r²SCAN single point (32 atoms, 390 k-points): 10 min on 4 vCPUs (Intel Xeon).", "Together these used 10 vCPU-hours.", "These runs were for 5 cuts of its faces together."]}}